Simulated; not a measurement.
{"formula": "Cu5ZnO8", "space_group": "F-43m", "property": "magnetic ordering temperature, exchange couplings and magnons", "method": {"name": "r²SCAN linear response, with a classical Monte Carlo", "program": "The DFT code and UppASD 6.0.2"}, "notes": ["These values belong to the calculated collinear order, which may well not be the real one, and another order would have others.", "The spins are turned slightly, with all the electrons free to relax, and the energy is mapped on E = −Σ J e·e over pairs of unit vectors, so a positive J favours parallel spins.", "The model leaves out anisotropy, which can hold a collinear order against a small gain.", "The Curie–Weiss temperature is much rougher than an ordering temperature, and can have the wrong sign where couplings compete.", "A coupling's neighbours are the number of such pairs that an atom of its first site has, on average.", "An element's sites are numbered as they come in the structure.", "The remaining notes are on the crystal's structure and ground state.", "r²SCAN can choose the wrong magnetic order, or give one to a crystal that really has none."], "caution": "Some of these results are doubtful; see the notes after them.", "values": {"neel_temperature_K": null, "mean_field_temperature_K": null, "curie_weiss_temperature_K": 239, "model_keeps_the_order": false, "magnon_bandwidth_meV": null, "mean_spins_with_what_they_induce_μB": {"Cu1": 1.02, "Cu2": 1.81}, "chief_couplings": [{"pair": "Cu2–Cu2", "distance_Å": 2.9, "neighbours": 2, "spins": "parallel", "J_meV": 19.1}, {"pair": "Cu2–Cu2", "distance_Å": 2.9, "neighbours": 1, "spins": "parallel", "J_meV": 10.1}, {"pair": "Cu2–Cu2", "distance_Å": 2.92, "neighbours": 1, "spins": "parallel", "J_meV": 17.5}, {"pair": "Cu2–Cu2", "distance_Å": 2.92, "neighbours": 2, "spins": "opposed", "J_meV": 11.6}, {"pair": "Cu2–Cu2", "distance_Å": 5.05, "neighbours": 8, "spins": "opposed", "J_meV": 0.7}, {"pair": "Cu2–Cu2", "distance_Å": 5.05, "neighbours": 4, "spins": "parallel", "J_meV": -0.1}, {"pair": "Cu2–Cu2", "distance_Å": 5.83, "neighbours": 2, "spins": "parallel", "J_meV": -3.9}, {"pair": "Cu2–Cu2", "distance_Å": 5.83, "neighbours": 10, "spins": "80% opposed", "J_meV": -2.6}, {"pair": "Cu2–Cu2", "distance_Å": 6.52, "neighbours": 4, "spins": "parallel", "J_meV": -1.6}, {"pair": "Cu2–Cu2", "distance_Å": 6.52, "neighbours": 8, "spins": "half opposed", "J_meV": -0.3}, {"pair": "Cu1–Cu2", "distance_Å": 3.42, "neighbours": 4, "spins": "opposed", "J_meV": -18.5}, {"pair": "Cu1–Cu2", "distance_Å": 3.42, "neighbours": 8, "spins": "parallel", "J_meV": 15.6}]}, "structure": {"cell": {"a": 8.244}, "sites": [["Cu", "4a", 0, 0, 0], ["Cu", "16e", 0.6246, 0.6246, 0.6246], ["Zn", "4c", 0.25, 0.25, 0.25], ["O", "16e", 0.3858, 0.3858, 0.3858], ["O", "16e", 0.8652, 0.8652, 0.8652]], "relaxed_in": "r²SCAN", "starting_structure": "a calculated one from the Alexandria database"}, "ground_state": {"method": "r²SCAN", "program": "dft", "energy_above_hull_meV_per_atom": 21, "magnetic_order": "antiferromagnetic"}, "notes_on_the_results": {"notes": ["The state that began with all its spins parallel has reversed spins on Cu1, and lies 36 meV per spin above this order in r²SCAN, which is far more than spins in those directions do in the model. So its spins don't follow the model, and none of these values can be relied on.", "In this calculation it is an insulator, with a gap of 0.34 eV. That is judged on a k-mesh, between whose points so narrow a gap may close. The moments on O1 (0.41 μB) and O2 (0.27 μB) count as induced, and not as spins. Induced moments are by Hirshfeld's partitioning.", "All of one atom's couplings add up to: Cu1 +199, Cu2 +89.6 meV. In such a sum each counts as positive where it favours this order. The model fades them out between 7 and 14 Å, and each sum is of the faded ones, though the chief couplings are given whole. Pairs that the crystal's symmetry relates have different couplings in this order, which no Heisenberg model on a rigid lattice would give. One cause may be that the order strains the cell, so that the pairs' lengths differ from those listed by up to 0.14 Å. The couplings are therefore averaged for all but the magnons, and then add up to: Cu1 +14.4, Cu2 +43.6 meV. In the model, parallel spins lie 13 meV per spin below this order, with the structure held.", "Cooled in UppASD, the model ends in a spiral or canted state, 14 meV per spin below this order. That gain is 42.0% of the cooled state's energy. In that state the Cu2–Cu2 pairs at 2.92 Å that are opposed in this order have a mean cosine of +0.87, and the Cu2–Cu2 pairs at 5.83 Å that are opposed in this order have a mean cosine of +0.62.", "In a classical Monte Carlo (UppASD) the cooled state orders at 47 K, against 261 K in mean field. Since that state isn't the collinear order that was calculated, neither of its temperatures is given as a value. Couplings from small turns may not hold so far from the calculated order, so they suggest only that turning some spins would lower it. Many other orders have almost the same energy, and the order in which the simulated sample began may only be frozen in, so the Monte Carlo's figure is an upper bound.", "The response is on a k-mesh of 108 points, with a smearing of 0.05 eV.", "With the same couplings, quantum spins that all had one S would have mean-field and Curie–Weiss temperatures (S + 1)/S times as large as these classical ones. But the model's moments differ in size, and if the real spins do too, no such factor holds.", "On Cu, r²SCAN's magnons are probably too high, as Sr₂CuO₂Cl₂'s are by nearly half.", "The remaining notes are on the crystal's structure and ground state.", "In its magnetic order, a distortion strains the crystal by up to 2.3% and shifts atoms by up to 0.04 Å, which is averaged out in the structure that is given.", "Without a U, the gap in r²SCAN of a compound with moments on an open d shell can be several times too narrow."]}, "run_times": {"this_property": ["r²SCAN single point (28 atoms, 64 k-points, spin-polarised, light settings): 35 s on 4 vCPUs (AMD EPYC).", "r²SCAN single point with exchange couplings (28 atoms, 108 k-points, spin-polarised): 10 min on 16 vCPUs (Intel Xeon).", "UppASD, classical Heisenberg Monte Carlo temperature scan with the model's ground state and spin waves (10 spins and 2,006 couplings per cell, supercells of some thousands of spins): 5.3 min on 2 vCPUs (AMD EPYC).", "Together these used 3.0 vCPU-hours."]}}